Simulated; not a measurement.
{"formula": "AgGaO2", "space_group": "R-3m", "property": "vacancy", "of": {"defect": "O vacancy", "charge": 0}, "method": {"name": "r²SCAN supercell, relaxed in a fixed cell", "program": "dft", "known_error": "In 25 pure metals the vacancy's energy was 0.3 eV from the measured one on average and up to 1.1 eV off, and O's in twelve oxides 0.8 eV and up to 1.9; no alloy or metallic compound was checked, and of magnetic compounds only two oxides, whose O vacancies were 0.3 and 0.9 eV too high."}, "notes": ["It is in a supercell of 100 atoms that repeats every 10.6 Å.", "In the compound the chemical potential of O is at most its element's, and wherever it is lower, the vacancy costs less by as much.", "Only the neutral defect was calculated, though in a crystal with a gap a charged one may cost less.", "The remaining notes are on the crystal's structure and ground state.", "r²SCAN puts Cu's and Ag's filled d levels too high, so such a compound's gap is typically 0.8 to 1.5 eV too narrow, and can close."], "structure": {"cell": {"a": 2.984, "c": 18.626}, "sites": [["Ag", "3a", 0, 0, 0], ["Ga", "3b", 0, 0, 0.5], ["O", "6c", 0, 0, 0.1128]], "relaxed_in": "r²SCAN", "starting_structure": "a calculated one from the Open Quantum Materials Database"}, "values": {"formation_energy_with_its_atom_put_in_its_element_eV": 4.07, "the_same_with_no_atom_moved_eV": 4.53, "element_as": "O₂ molecules", "change_of_net_moment_muB": 0.0}, "ground_state": {"method": "r²SCAN", "program": "dft", "energy_above_hull_meV_per_atom": 0, "magnetic_order": "none"}, "notes_on_the_results": {"notes": ["Relaxing moves the nearest atoms: 3 Ga by 0.06 Å outwards on average; 1 Ag by 0.53 Å inwards. The distances that shorten by 0.4 Å or more, to under 3.6 Å, are 3 Ag–Ga from 3.55 to 3.14 Å.", "The crystal's gap in r²SCAN is 1.10 eV, and the vacancy leaves 2.0 electrons in it, about 0.6 eV above the valence band.", "A learned potential (PET-OMat) gave DFT its first guess, and found no other low minimum by pushing the atoms around this vacancy. From the undistorted crystal, DFT reached the same energy."]}, "run_times": {"this_property": ["The learned potential PET-OMat, relaxations of a supercell with a vacancy (99 atoms, 1 defect position): 51 s on 16 vCPUs (AMD EPYC).", "r²SCAN relaxation in a fixed cell, 3 runs (4 k-points): from 1.8 min (99 atoms, 5 steps) to 3.6 min (100 atoms, 4 steps) on 16 vCPUs, summing to 8.3 min.", "r²SCAN single point, 5 runs (99 atoms): from 48 s to 2.1 min (both of those: 4 k-points, spin-polarised) on 16 vCPUs, summing to 6.7 min.", "r²SCAN single point, 3 runs: from 2 s (4 atoms, 675 k-points) to 44 s (99 atoms, 4 k-points) on 4 vCPUs (AMD EPYC), summing to 48 s.", "Together these used 4.3 vCPU-hours.", "Its runs, timed or not, include those on the perfect crystal, but not any shared ones behind its element's energy."]}}